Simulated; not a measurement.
{"formula": "C3H6K2N10O4", "space_group": "P-1", "property": "spin–orbit splittings at the band edges", "method": {"name": "r²SCAN with spin–orbit coupling", "program": "dft", "known_error": "In our tests on 11 semiconductors with no atom heavier than tellurium, r²SCAN's split-off energies were typically 5% under the measured ones (in Carrier and Wei, arXiv:cond-mat/0403409), while its gaps are usually too narrow, and its spin splittings have had only one test against measurement (Sakano et al., arXiv:1205.3005)."}, "notes": ["The bands, and so the gap, were made self-consistent with spin–orbit coupling, with no atom moved.", "The crystal has an inversion, which with time reversal keeps every level twofold, so no band's spins are split.", "Coordinates of k are in the reciprocal axes of the conventional cell.", "The remaining notes are on the crystal's structure and ground state.", "The gap in r²SCAN+rVV10 is typically 20 to 30% too narrow, by our tests."], "values": {"r²SCAN_gap_without_the_coupling_eV": 3.1, "r²SCAN_gap_with_the_coupling_eV": 3.1, "valence_top_at": "zone-boundary point k = (0.5, 0.5, −0.5)", "conduction_bottom_at": "near k = (0.25, 0.17, −0.67)", "valence_spin_splitting_meV": 0, "valence_spin_splitting_coefficient_α_eV_Å": 0, "conduction_spin_splitting_meV": 0, "conduction_spin_splitting_coefficient_α_eV_Å": 0}, "structure": {"cell": {"a": 6.879, "b": 9.235, "c": 9.97, "alpha": 110.67, "beta": 108.36, "gamma": 97.03}, "sites": [["K", "2i", 0.0036, 0.1706, 0.1575], ["K", "2i", 0.4227, 0.6151, 0.687], ["C", "2i", 0.1673, 0.4002, 0.9138], ["C", "2i", 0.2913, 0.5634, 0.0118], ["C", "2i", 0.474, 0.7705, 0.2093], ["O", "2i", 0.1135, 0.3831, 0.6576], ["O", "2i", 0.1706, 0.8135, 0.6323], ["O", "2i", 0.2323, 0.4949, 0.3548], ["O", "2i", 0.3353, 0.0832, 0.0811], ["N", "2i", -0.0038, 0.1573, 0.8375], ["N", "2i", 0.0156, 0.8255, 0.2893], ["N", "2i", 0.0925, 0.3264, 0.7569], ["N", "2i", 0.1071, 0.2935, 0.9639], ["N", "2i", 0.3383, 0.6723, 0.96], ["N", "2i", 0.349, 0.1847, 0.4283], ["N", "2i", 0.3839, 0.1585, 0.5346], ["N", "2i", 0.3728, 0.6192, 0.1694], ["N", "2i", 0.4116, 0.1132, 0.6395], ["N", "2i", 0.4595, 0.8086, 0.0903], ["H", "2i", 0.0619, 0.7533, 0.5264], ["H", "2i", 0.1033, 0.5287, 0.3581], ["H", "2i", 0.2354, 0.9119, 0.6309], ["H", "2i", 0.2708, 0.5389, 0.2869], ["H", "2i", 0.3836, 0.1091, 0.0081], ["H", "2i", 0.4001, 0.9985, 0.097]], "relaxed_in": "r²SCAN+rVV10", "starting_structure": "a calculated one from the Materials Cloud three-dimensional crystals database, as copied in the data set Massive Atomic Diversity"}, "ground_state": {"method": "r²SCAN+rVV10", "program": "dft", "energy_above_hull_meV_per_atom": 297, "magnetic_order": "none"}, "notes_on_the_results": {"notes": ["Without the coupling, neither edge is a threefold level that lies clear of the other bands, so no split-off energy is given."]}, "run_times": {"this_property": ["r²SCAN single point, 2 runs (50 atoms): 14 s (36 k-points) and 24 s (80 k-points) on 16 vCPUs (AMD EPYC).", "r²SCAN single point with band energies, 2 runs (50 atoms, 36 k-points): 16 s (bands at 39 k-points) and 30 s (bands at 76 k-points) on 16 vCPUs (AMD EPYC).", "r²SCAN+SOC single point with band energies (50 atoms, 36 k-points, with a search for the band edges over many further k-points): 57 s on 16 vCPUs (AMD EPYC).", "Together these used 38 vCPU-minutes."]}}